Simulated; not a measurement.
{"film": "Ir", "face": "Ir(111)", "precursor": "Ir(CH2CHCH2)3", "co_reactants": ["O2", "H2"], "about": "A calculated cycle of thermal atomic layer deposition (ALD), in growth on one face of the film itself, so it says nothing of nucleation on another material. Its values are calculated, and use a measurement only where they say so. The precursor and the process may never have been tried, and volatility wasn't calculated. * marks an adsorbed species, (g) a gas and (s) a solid. Formulas show which atoms are joined, and no multiple bonds.", "caveat": "In rev-vdW-DF2's tests of this slab with Cl, CO and an adatom, a finer k-mesh than the energies' moved an energy of adsorption by up to 0.02 eV (1.0%), a wider cell (where the site was the same) by 0.05 eV (2.3%), and more held layers by 0.06 eV (2.9%), where the percentages are of those energies' mean size.", "series": ["Thermal ALD on Ir(111) with O2 and then H2, in which the metal's precursor changes", "Thermal ALD on Ir(111) from Ir(CH2CHCH2)3, in which the co-reactant changes", "Thermal ALD from Ir(CH2CHCH2)3 and O2 and then H2, in which the film or its face changes"], "conditions": "Ir(CH2CHCH2)3 at 10 Pa for 2 s, then O2 at 100 Pa for 10 s, then H2 at 100 Pa for 10 s, each followed by 5 s in vacuum.", "method": {"slab": "The slab was cut from the crystal at rev-vdW-DF2's lattice (a = 3.859 Å), and is 11.1 Å thick, with its lowest 67% of atoms held.", "dft": "Plane-wave PAW DFT in our DFT code. Each adsorbed fragment and each step was calculated alone on a slab about 11 to 14 Å wide. Learned potentials proposed poses and paths, and rev-vdW-DF2 gave the structures and the adsorbates' harmonic vibrations. r²SCAN+rVV10, optB88-vdW and RPBE are single points on those. optB88-vdW is close kin to rev-vdW-DF2, so their agreement shows little. RPBE has no dispersion, and can leave a molecule unbound on those structures, which acts as a false barrier to its landing, so its kinetics means little for bulky precursors.", "network": "The steps were listed by rule: the loss of each ligand, the scissions of small fragments, chosen transfers of H and of ligands, and the ways to volatile products. A step outside that list may be faster. A metal complex or silane that any of our cycles doses is taken only in the pose in which it lands, even where a step makes it on the face. Some have a form that is lower by 0.2 to about 2 eV, so such a step can be far too slow. A larger ligand breaks down only by the one or two routes that a rough search with the learned potential PET-MAD found easiest, and takes H in one order. That choice matters: for one Ru precursor, adding other cycles' carbon fragments cut the growth 7 to 600 times, and the precursor's own deposition thousands of times.", "rates": "Harmonic transition-state theory, on the adsorbates' own modes less a saddle's lowest, with those under 50 cm⁻¹ raised to that, and ideal gases with their full entropy. There's no tunnelling, and equivalent paths count once. Diffusion and a molecule's landing in its adsorbed state are assumed to have no barrier. An atom joins or leaves a solid, with no barrier, as a bare adatom. On a flat face a lone one usually lies well above the solid, so the last ligand may leave more easily at a real step or island. A metal atom can also do so with one of the face's O, as at a kink, and in a further run with one halogen. Either can give etching, which may or may not be real. Where DFT's layers of a compound film's own elements, or of Al or Zn, gather into islands, atoms also pass straight between those and the solids, which can speed etching as well as growth, though a step's values are a lone adatom's. Other atoms first have to leave theirs.", "simulation": "Our own mean-field rate equations, with 15 sites a nm² and nothing fitted to measurements, ran from the clean face for up to 100 cycles. Residues can go on building up for thousands, so even a growth that isn't marked as still changing may later fall, or stop. By-products never return, one with a metal, Si or B but no C or H leaves no faster than its vapour pressure in that functional allows (where it isn't also a reactant, and the calculated solids and 100 Pa of O2 can make it up; RPBE's is often many powers of ten above the others', and can give false etching), and the face keeps its structure. In a cycle, residues stay on top and block the face, and a solid that their chemical potentials favour is only noted. The precursor was also run by itself, on the steps that all its cycles on this face share, and once more with its metal's carbides, nitrides, oxides and phosphides free to grow and one atomic layer of the film within reach. Any carbon of its own can also become graphite, with no barrier, in a third such run, and in no other. In those three its own O, and its N except on a nitride, are crowded as its other fragments are. No other solid has a surface of its own, so the model can miss the growth of an oxide that ends a real window. The cycles ended sooner only where they repeated exactly, or were very slow to integrate. Any others are marked as still changing if their deposit varied by over 5% plus 0.005 atoms a nm² in the last 30, unless they swing. A swing's mean can depend on the time steps. Bare foreign adatoms that are under 1e-20 a site name no solid, unless the face also holds islands of them, or bare carbon chains.", "crowding": "A fragment's binding weakens as in DFT's layers of it, or of one with the same two or more atoms other than H, and steeply beyond the densest, which a small cell can make too sharp for a large ligand. Any other, and NH3, is raised by the layer's spreading pressure times its van der Waals footprint, and if it's volatile by at most its binding. Any attraction in DFT's layers is left out, unless single atoms gather into islands. A gas with a calculated vapour pressure counts as volatile above 1e-4 Pa, a sharp switch that can itself start or stop the growth. Only this cycle's own layers lend their curves, so another cycle on this face may crowd the same fragment differently. A molecule that may lie on top of the layer takes almost no room, so one that evaporates slowly can pile up past a layer. A metal complex's saddle is raised as its reactants are, and any other by the mean of its two sides. There are no hydrogen bonds between unlike species, so NH3 and H2O are hindered too much. In 5678 of our rev-vdW-DF2 calculations of a fragment or a saddle in a layer of another, made after this rule was chosen, the mean rise was 0.52 eV, and 0.80 eV by this rule, whose mean error was 0.50 eV (77% of the rises' mean size). 40% of those layers were of O, CO, Cl or F, and 75% on pure metals. A full layer can jam, since a step's products need their whole size in it, which can give a false lack of growth. Growth can be very sensitive to those sizes: making one residue 7% smaller cut one cycle's a hundredfold, and giving fragments that differ only in H their own sizes, in place of one, moved some onsets by over 200 K, in several functionals alike. The model also assumes that H crowds only H, that bare metal atoms crowd only each other, that a co-reactant's own O, N, halogen, Si, B, Al or Zn species crowd only each other (but for O beside a halide or oxide precursor), and that all the rest crowd each other. In DFT's layers those groups do crowd each other. The assumption stands in for a real layer's defects and for reactions on top of it, so the groups' amounts can add up to more than a real face holds. One further run has a single group. Where a layer was calculated in two cells, and its lone fragment binds more strongly in the wider one than in the narrower, that gain is left out, as is any smaller repulsion."}, "checks_against_measurements": ["This model missed our pass mark against published processes (70% of each outcome right, and temperatures within 50 K, better than guessing their median and 75% in order). So did an earlier version, whose cases guided its changes. It ran at its own doses, on flat faces, and is fitted to no case, but wasn't built blind to any. Growth counted, self-limited or not, at any temperature that the paper tried, unless one foreign solid stayed favoured. The figures are rev-vdW-DF2's. Its new cases are too few for a pass. Of 6 processes that grew the metal, it grew it in 3, but all of those are just old cases with one more dose. In 6 that grew an oxide or a nitride, it grew no metal, but nothing else either. For 7 precursors, its temperatures of decomposition were a mean 219 K from the published ones (42% of the absolute temperature; +162 K with its sign), or 120 K (23%; +40 K) if their carbon can become graphite, against 85 K for guessing their median. Many of the published ones are only upper bounds, and one is disputed. On the old cases, which are no test of the changes, it grew the metal in 19 of the 24 that did (RPBE in 4, and rev-vdW-DF2 in 2 if every adsorbate crowds every other), and wrongly in 3 of the 11 that didn't. It was off by 78 K (16%; +58 K) in 18 lowest reported temperatures of growth, against 47 K for guessing, and by 267 K (50%; +255 K) in 8 of decomposition, or 126 K (24%; +37 K) with graphite, against 86 K. Temperatures outside 50 to 650 °C count as those ends, and without graphite 9 of the 15 precursors didn't decompose below 650 °C. Most of the processes that grew the metal burn the ligands of Ru, Rh or Ir, and none confirms the model's growth from a chloride, or of a silicide or an aluminide.", "Against the tabulated enthalpies of 26 whole reactions of 12 precursors (halides, carbonyls and RuO₄), for each molecule of precursor, the mean absolute error was 1.57 eV (47% of the mean size) in rev-vdW-DF2, 1.59 (47%) in r²SCAN+rVV10, 1.94 (57%) in optB88-vdW and 1.76 (52%) in RPBE. Every one was too far uphill in every method, so the methods' spread doesn't show this error. VASP repeated three of them in all but RPBE, and was a further 0.05 to 0.36 eV uphill (2% to 13% of the error). In rev-vdW-DF2, 93 differences between them of over 0.3 eV (5.1 on average) were 15% off, and 95% had the right sign. So rev-vdW-DF2 missed our pass mark (0.5 eV and 15%). For 3 that burn two precursors' ligands, the mean absolute error was 5.53 eV (8.9% of the mean size) in rev-vdW-DF2, 4.46 (7.1%) in r²SCAN+rVV10, 5.67 (9.1%) in optB88-vdW and 4.88 (7.8%) in RPBE. So rev-vdW-DF2 missed our pass mark (the same).", "Against 15 barriers of small molecules on Ru, Rh, Ir and NiAl, derived from measurements (three are those of functionals that match molecular beams, one of them RPBE), the mean absolute error was 0.41 eV (46% of the mean size) in rev-vdW-DF2, 0.50 (55%) in r²SCAN+rVV10, 0.35 (39%) in optB88-vdW and 0.16 (18%) in RPBE. On average rev-vdW-DF2 put the 7 from the gas 0.56 eV (77%) too low, the 5 splittings on the surface 0.29 eV (31%) too low and the 3 recombinations 0.28 eV (22%) too high. In rev-vdW-DF2, 29 differences between them of over 0.2 eV (0.87 on average) were 58% off, and 86% had the right sign. So rev-vdW-DF2 missed our pass mark (0.2 eV and 25%, with differences under 50% off and 85% right in sign). RPBE met it. Trends between faces are barely tested. No measured case had a halogen, a precursor or a large ligand, or was on Mo or a silicide.", "Against 9 binding energies of H, O and small molecules on Ru, Rh and Ir, derived from measurements, the mean absolute error was 0.33 eV (29% of the mean size) in rev-vdW-DF2, 0.49 (43%) in r²SCAN+rVV10, 0.33 (29%) in optB88-vdW and 0.29 (25%) in RPBE. In rev-vdW-DF2, all of them were too strong. RPBE's error is mostly that of NH₃ and two alkanes, which it binds too weakly or not at all. In rev-vdW-DF2, 7 differences between them of over 0.2 eV (0.61 on average) were 25% off, and 100% had the right sign. So rev-vdW-DF2 missed our pass mark (0.2 eV and 25%, with differences under 50% off and 85% right in sign). Trends between faces are barely tested. No measured case had a halogen, a precursor or a large ligand, or was on Mo or a compound."], "this_network": {"fragments": 64, "steps": {"with a saddle": 129, "with an estimated top": 5, "left out for want of a value": 1}, "layers": 11, "left_out": ["CH3CH* + O* → CH3C* + OH*"]}, "how_steps_are_given": "Each functional's list is the reaction energy and the barrier (electronic, in eV), and log10 of the rate constant per second at 200, 300 and 400 °C. All are for the bare face, and count from reactants that lie apart, so crowding changes them. A rate is the constant times each reactant's coverage, and a landing's is for one site at its dose's pressure. The bonds and the prefactor are rev-vdW-DF2's, and the prefactor goes with the electronic barrier at 300 °C. The lists of fastest steps rank only scissions, chosen transfers and desorption, and not additions or most other reverse steps, which may be faster.", "cycle": {"simulation": "rev-vdW-DF2's at 225 °C", "outcome": "self-limited growth", "its last cycle's balance for each Ir atom, to two figures, without traces but with side reactions, which an endless supply of gas can make huge": "Ir(CH2CHCH2)3(g) + 4 H2(g) + 14 O2(g) → Ir(s) + 0.095 CH2CCH2(g) + 8.7 CO2(g) + 11 H2O(g)", "route": "One closed route along that cycle's net flows, for one unit of Ir. Others run beside it, so its net reaction needn't be the balance. On balance this route takes up no H2.", "net": {"reaction": "Ir(CH2CHCH2)3(g) + 51/4 O2(g) → Ir(s) + 9 CO2(g) + 15/2 H2O(g)", "electronic energy, and free energy at 200, 300 and 400 °C with each gas at 1 bar, in eV": {"rev-vdW-DF2": [-54.75, -56.0, -56.34, -56.68], "r²SCAN+rVV10": [-54.25, -55.5, -55.83, -56.17], "optB88-vdW": [-54.66, -55.91, -56.24, -56.58], "RPBE": [-53.78, -55.03, -55.37, -55.71]}, "agreement": "The functionals agree on the sign at 300 °C, where they differ by up to 0.97 eV, or 2% of its mean size.", "by_other_methods": {"about": "Enthalpy at 298 K, partly from measurement. The gases and the solid's free atoms are in each method, in Gaussians, with rev-vdW-DF2's vibrations. The atoms condense by their elements' measured enthalpies of sublimation (CRC Handbook, 2000), and a compound forms from its elements in rev-vdW-DF2. It has no spin–orbit coupling, whose lowering of a heavy atom would put deposition further downhill. No rate or simulation uses it. Against the tabulated enthalpies of 12 reductions of gaseous halides and oxides by H₂, the mean absolute error was 0.46 eV (20% of the mean size) in ωB97M-V, 0.55 (23%) in ωB97M(2) and 0.35 (15%) in CCSD(T). So ωB97M-V missed our pass mark (0.5 eV and 15%). On the 26 reactions by which the slabs' methods were checked, the mean absolute error was 0.72 eV (21% of the mean size) in ωB97M-V, 0.85 (25%) in ωB97M(2) and 0.32 (9.4%) in CCSD(T). On the 3 that burn ligands, the mean absolute error was 1.68 eV (2.7% of the mean size) in ωB97M-V, 1.68 (2.7%) in ωB97M(2) and 0.32 (2.1%) in CCSD(T) (on the 1 that gave a value). No scored case had Rh or Ir.", "enthalpy_at_25_°C_eV": {"CCSD(T)": -57.64, "ωB97M-V": -56.81, "ωB97M(2)": -56.29}}}, "doses": [{"dose": "Ir(CH2CHCH2)3", "sum": "Ir(CH2CHCH2)3(g) → Ir(s) + 3 CHCHC* + 9/2 H2(g)", "steps": [{"step": "Ir(CH2CHCH2)3(g) → Ir(CH2CHCH2)3*", "rev-vdW-DF2": [-1.47, 0.0, 3.7, 3.6, 3.6], "r²SCAN+rVV10": [-1.8, 0.0, 3.7, 3.6, 3.6], "optB88-vdW": [-1.54, 0.0, 3.7, 3.6, 3.6], "RPBE": [0.05, 0.05, -2.1, -1.9, -1.8]}, {"step": "Ir(CH2CHCH2)3* → Ir(CH2CHCH2)2* + CH2CHCH2*", "note": "Its top isn't a converged saddle, but is held where a learned potential's was.", "rev-vdW-DF2": [-3.04, 0.26, 10.5, 10.9, 11.2], "r²SCAN+rVV10": [-3.44, 0.1, 12.3, 12.3, 12.4], "optB88-vdW": [-2.91, 0.38, 9.3, 9.9, 10.3], "RPBE": [-2.09, 1.09, 1.7, 3.6, 5.0], "log10_prefactor": 13.2}, {"step": "Ir(CH2CHCH2)2* → Ir(CH2CHCH2)(CH2CHCH)* + H*", "rev-vdW-DF2": [-0.34, 0.4, 9.6, 10.1, 10.5], "r²SCAN+rVV10": [-0.47, 0.34, 10.3, 10.7, 11.0], "optB88-vdW": [-0.29, 0.51, 8.4, 9.2, 9.7], "RPBE": [-0.25, 0.5, 8.5, 9.2, 9.8], "bonds_at_the_saddle": "C–H 1.48 Å", "log10_prefactor": 13.7}, {"step": "Ir(CH2CHCH2)(CH2CHCH)* → Ir(CH2CHCH2)* + CH2CHCH*", "rev-vdW-DF2": [0.07, 0.47, 8.6, 9.5, 10.1], "r²SCAN+rVV10": [0.1, 0.56, 7.7, 8.7, 9.5], "optB88-vdW": [0.12, 0.48, 8.5, 9.4, 10.1], "RPBE": [-0.21, 0.3, 10.5, 11.1, 11.5], "bonds_at_the_saddle": "Ir–C 2.75 Å", "log10_prefactor": 13.7}, {"step": "Ir(CH2CHCH2)* → Ir(CH2CCH2)* + H*", "rev-vdW-DF2": [0.36, 0.97, 3.1, 4.7, 5.8], "r²SCAN+rVV10": [0.31, 0.95, 3.4, 4.9, 5.9], "optB88-vdW": [0.42, 1.07, 2.0, 3.7, 5.0], "RPBE": [0.82, 1.42, -1.7, 0.7, 2.4], "bonds_at_the_saddle": "C–H 1.49 Å", "log10_prefactor": 13.2}, {"step": "Ir(CH2CCH2)* → Ir* + CH2CCH2*", "rev-vdW-DF2": [0.14, 0.57, 6.7, 7.7, 8.5], "r²SCAN+rVV10": [0.12, 0.61, 6.2, 7.4, 8.2], "optB88-vdW": [0.17, 0.56, 6.7, 7.8, 8.5], "RPBE": [0.26, 0.69, 5.4, 6.7, 7.6], "bonds_at_the_saddle": "Ir–C 2.68 Å", "log10_prefactor": 12.7}, {"step": "CH2CHCH2* → CH2CHCH* + H*", "rev-vdW-DF2": [-0.1, 0.47, 8.6, 9.2, 9.7], "r²SCAN+rVV10": [-0.18, 0.43, 9.0, 9.6, 10.0], "optB88-vdW": [-0.02, 0.59, 7.3, 8.2, 8.8], "RPBE": [-0.01, 0.57, 7.5, 8.3, 8.9], "bonds_at_the_saddle": "C–H 1.47 Å", "log10_prefactor": 13.3}, {"step": "CH2CCH2* → CH2CCH* + H*", "rev-vdW-DF2": [-0.16, 0.41, 9.6, 10.2, 10.6], "r²SCAN+rVV10": [-0.2, 0.37, 10.0, 10.5, 10.8], "optB88-vdW": [-0.1, 0.5, 8.6, 9.3, 9.8], "RPBE": [-0.1, 0.47, 8.9, 9.6, 10.1], "bonds_at_the_saddle": "C–H 1.45 Å", "log10_prefactor": 13.7}, {"step": "CH2CHCH* → CH2CHC* + H*", "times": "2", "rev-vdW-DF2": [-0.2, 0.31, 10.7, 11.1, 11.4], "r²SCAN+rVV10": [-0.25, 0.27, 11.2, 11.5, 11.8], "optB88-vdW": [-0.16, 0.38, 10.0, 10.6, 11.0], "RPBE": [-0.17, 0.35, 10.4, 10.9, 11.2], "bonds_at_the_saddle": "C–H 1.50 Å", "log10_prefactor": 13.9}, {"step": "CH2CCH* → CH2C* + CH*", "rev-vdW-DF2": [-0.63, 0.81, 4.8, 6.3, 7.3], "r²SCAN+rVV10": [-0.77, 0.75, 5.4, 6.8, 7.7], "optB88-vdW": [-0.58, 0.85, 4.3, 5.9, 7.0], "RPBE": [-0.63, 0.81, 4.8, 6.3, 7.3], "bonds_at_the_saddle": "C–C 2.22 Å", "log10_prefactor": 13.4}, {"step": "CH2CHC* → CHCHC* + H*", "times": "2", "rev-vdW-DF2": [0.11, 0.71, 6.8, 7.9, 8.7], "r²SCAN+rVV10": [0.0, 0.63, 7.6, 8.6, 9.3], "optB88-vdW": [0.18, 0.81, 5.6, 7.0, 7.9], "RPBE": [0.2, 0.8, 5.8, 7.1, 8.0], "bonds_at_the_saddle": "C–H 1.46 Å", "log10_prefactor": 14.1}, {"step": "CH2C* → CHC* + H*", "rev-vdW-DF2": [0.66, 1.44, -0.1, 2.3, 4.0], "r²SCAN+rVV10": [0.58, 1.46, -0.4, 2.0, 3.8], "optB88-vdW": [0.72, 1.5, -0.8, 1.7, 3.5], "RPBE": [0.75, 1.55, -1.3, 1.3, 3.1], "bonds_at_the_saddle": "C–H 1.60 Å", "log10_prefactor": 14.9}, {"step": "CHC* + CH* → CHCHC*", "rev-vdW-DF2": [0.0, 1.27, -0.5, 1.8, 3.4], "r²SCAN+rVV10": [0.08, 1.4, -1.9, 0.7, 2.5], "optB88-vdW": [-0.05, 1.25, -0.3, 2.0, 3.6], "RPBE": [-0.01, 1.27, -0.6, 1.8, 3.4], "bonds_at_the_saddle": "C–C 2.00 Å", "log10_prefactor": 13.0}, {"step": "2 H* → H2*", "times": "9/2", "rev-vdW-DF2": [0.96, 1.01, 4.0, 6.0, 7.3], "r²SCAN+rVV10": [1.18, 1.19, 2.2, 4.4, 6.0], "optB88-vdW": [0.88, 0.95, 4.7, 6.5, 7.8], "RPBE": [0.77, 0.93, 4.9, 6.7, 7.9], "bonds_at_the_saddle": "H–H 0.76 Å", "log10_prefactor": 14.9}, {"step": "H2* → H2(g)", "times": "9/2", "rev-vdW-DF2": [0.05, 0.05, 11.1, 11.0, 11.0], "r²SCAN+rVV10": [0.06, 0.06, 11.0, 10.9, 10.9], "optB88-vdW": [0.06, 0.06, 11.0, 10.9, 10.9], "RPBE": [-0.02, 0.0, 11.8, 11.6, 11.5], "log10_prefactor": 11.4}, {"step": "Ir* → Ir(s)", "reaction_energy_eV": {"rev-vdW-DF2": -1.83, "r²SCAN+rVV10": -1.93, "optB88-vdW": -1.73, "RPBE": -1.72}}]}, {"dose": "O2", "sum": "3 CHCHC* + 51/4 O2(g) → 9 CO2(g) + 3 H2O(g) + 9/2 O*", "steps": [{"step": "O2(g) → O2*", "times": "51/4", "rev-vdW-DF2": [-1.59, 0.0, 5.2, 5.1, 5.1], "r²SCAN+rVV10": [-1.55, 0.0, 5.2, 5.1, 5.1], "optB88-vdW": [-1.61, 0.0, 5.2, 5.1, 5.1], "RPBE": [-0.87, 0.0, 5.2, 5.1, 5.1]}, {"step": "O2* → 2 O*", "times": "51/4", "rev-vdW-DF2": [-2.37, 0.13, 11.9, 12.1, 12.3], "r²SCAN+rVV10": [-2.57, 0.22, 10.9, 11.3, 11.6], "optB88-vdW": [-2.37, 0.1, 12.2, 12.4, 12.5], "RPBE": [-2.16, 0.13, 11.8, 12.1, 12.2], "bonds_at_the_saddle": "O–O 1.68 Å", "log10_prefactor": 13.2}, {"step": "CHCHC* + O* → CCHCHO*", "times": "3", "rev-vdW-DF2": [-0.27, 1.24, 0.0, 2.3, 3.9], "r²SCAN+rVV10": [-0.21, 1.4, -1.7, 0.9, 2.7], "optB88-vdW": [-0.34, 1.2, 0.5, 2.7, 4.2], "RPBE": [-0.44, 1.25, 0.0, 2.3, 3.9], "bonds_at_the_saddle": "C–O 2.19 Å", "log10_prefactor": 13.2}, {"step": "CCHCHO* → CCHCO* + H*", "times": "3", "rev-vdW-DF2": [-0.08, 0.65, 7.9, 8.9, 9.6], "r²SCAN+rVV10": [-0.07, 0.68, 7.5, 8.5, 9.3], "optB88-vdW": [-0.04, 0.71, 7.1, 8.3, 9.1], "RPBE": [-0.16, 0.56, 8.8, 9.6, 10.2], "bonds_at_the_saddle": "C–H 1.46 Å", "log10_prefactor": 14.5}, {"step": "CCHCO* → CHC* + CO*", "times": "3", "rev-vdW-DF2": [-0.43, 0.69, 6.9, 8.1, 8.9], "r²SCAN+rVV10": [-0.61, 0.68, 7.0, 8.2, 9.0], "optB88-vdW": [-0.43, 0.67, 7.1, 8.3, 9.1], "RPBE": [-0.52, 0.69, 6.9, 8.2, 9.0], "bonds_at_the_saddle": "C–C 2.06 Å", "log10_prefactor": 14.2}, {"step": "CHC* + O* → CHCO*", "times": "3", "rev-vdW-DF2": [-0.66, 1.32, -1.1, 1.3, 3.0], "r²SCAN+rVV10": [-0.48, 1.48, -2.9, -0.1, 1.8], "optB88-vdW": [-0.74, 1.29, -0.9, 1.5, 3.2], "RPBE": [-0.95, 1.3, -1.0, 1.5, 3.1], "bonds_at_the_saddle": "C–O 2.00 Å", "log10_prefactor": 12.9}, {"step": "CHCO* → CO* + CH*", "times": "3", "rev-vdW-DF2": [-1.31, 0.41, 9.4, 10.1, 10.6], "r²SCAN+rVV10": [-1.49, 0.37, 9.9, 10.5, 10.9], "optB88-vdW": [-1.3, 0.44, 9.2, 9.9, 10.4], "RPBE": [-1.37, 0.39, 9.6, 10.3, 10.8], "bonds_at_the_saddle": "C–C 1.66 Å", "log10_prefactor": 13.7}, {"step": "CH* + O* → HCO*", "times": "3", "rev-vdW-DF2": [0.29, 1.7, -4.9, -1.7, 0.5], "r²SCAN+rVV10": [0.35, 1.84, -6.3, -2.9, -0.5], "optB88-vdW": [0.21, 1.69, -4.7, -1.6, 0.6], "RPBE": [0.12, 1.67, -4.5, -1.4, 0.8], "bonds_at_the_saddle": "C–O 1.88 Å", "log10_prefactor": 13.2}, {"step": "HCO* → CO* + H*", "times": "3", "rev-vdW-DF2": [-1.07, 0.51, 8.8, 9.6, 10.2], "r²SCAN+rVV10": [-1.16, 0.61, 7.7, 8.8, 9.5], "optB88-vdW": [-1.07, 0.5, 8.9, 9.7, 10.3], "RPBE": [-1.24, 0.36, 10.4, 10.9, 11.3], "bonds_at_the_saddle": "C–H 1.18 Å", "log10_prefactor": 14.1}, {"step": "CO* + O* → CO2*", "times": "9", "rev-vdW-DF2": [0.8, 1.28, -0.9, 1.5, 3.2], "r²SCAN+rVV10": [0.99, 1.42, -2.3, 0.4, 2.2], "optB88-vdW": [0.75, 1.3, -1.0, 1.4, 3.0], "RPBE": [0.36, 1.35, -1.5, 1.0, 2.7], "bonds_at_the_saddle": "O–C 1.76 Å", "log10_prefactor": 12.8}, {"step": "CO2* → CO2(g)", "times": "9", "rev-vdW-DF2": [0.17, 0.17, 12.3, 12.5, 12.6], "r²SCAN+rVV10": [0.26, 0.26, 11.4, 11.7, 11.9], "optB88-vdW": [0.22, 0.22, 11.8, 12.0, 12.2], "RPBE": [-0.1, 0.0, 13.0, 13.1, 13.1], "log10_prefactor": 14.0}, {"step": "H* + O* → OH*", "times": "6", "rev-vdW-DF2": [0.26, 1.18, 1.0, 3.1, 4.6], "r²SCAN+rVV10": [0.29, 1.33, -0.6, 1.8, 3.5], "optB88-vdW": [0.25, 1.21, 0.7, 2.9, 4.4], "RPBE": [0.2, 1.17, 1.1, 3.2, 4.7], "bonds_at_the_saddle": "O–H 1.43 Å", "log10_prefactor": 13.5}, {"step": "2 OH* → H2O* + O*", "times": "3", "rev-vdW-DF2": [-0.49, 0.0, 13.0, 13.1, 13.1], "r²SCAN+rVV10": [-0.47, 0.0, 13.0, 13.1, 13.1], "optB88-vdW": [-0.48, 0.0, 13.0, 13.1, 13.1], "RPBE": [-0.58, 0.0, 13.0, 13.1, 13.1], "bonds_at_the_saddle": "O–H 1.23 Å, H–O 1.20 Å", "log10_prefactor": 13.1}, {"step": "H2O* → H2O(g)", "times": "3", "rev-vdW-DF2": [0.53, 0.53, 10.0, 10.8, 11.3], "r²SCAN+rVV10": [0.7, 0.7, 8.2, 9.3, 10.1], "optB88-vdW": [0.52, 0.52, 10.1, 10.9, 11.4], "RPBE": [0.08, 0.08, 13.0, 13.1, 13.1], "log10_prefactor": 15.5}]}, {"dose": "H2", "sum": "9/2 H2(g) + 9/2 O* → 9/2 H2O(g)", "steps": [{"step": "H2(g) → H2*", "times": "9/2", "rev-vdW-DF2": [-0.05, 0.0, 5.8, 5.7, 5.7], "r²SCAN+rVV10": [-0.06, 0.0, 5.8, 5.7, 5.7], "optB88-vdW": [-0.06, 0.0, 5.8, 5.7, 5.7], "RPBE": [0.02, 0.02, 5.8, 5.7, 5.7]}, {"step": "H2* → 2 H*", "times": "9/2", "rev-vdW-DF2": [-0.96, 0.06, 10.7, 10.8, 10.9], "r²SCAN+rVV10": [-1.18, 0.0, 11.3, 11.3, 11.3], "optB88-vdW": [-0.88, 0.07, 10.6, 10.7, 10.8], "RPBE": [-0.77, 0.16, 9.6, 9.9, 10.1], "bonds_at_the_saddle": "H–H 0.76 Å", "log10_prefactor": 11.3}, {"step": "H* + O* → OH*", "times": "9/2", "values": "as above"}, {"step": "OH* + H* → H2O*", "times": "9/2", "rev-vdW-DF2": [-0.23, 0.56, 7.7, 8.6, 9.3], "r²SCAN+rVV10": [-0.18, 0.68, 6.4, 7.5, 8.4], "optB88-vdW": [-0.23, 0.57, 7.5, 8.5, 9.2], "RPBE": [-0.38, 0.49, 8.4, 9.3, 9.8], "bonds_at_the_saddle": "O–H 1.48 Å", "log10_prefactor": 13.6}, {"step": "H2O* → H2O(g)", "times": "9/2", "values": "as above"}]}]}, "competing_reactions": {"fastest_steps_of_each_reactant_and_ligand": {"Ir(CH2CHCH2)3*": [{"step": "Ir(CH2CHCH2)3* → Ir(CH2CHCH2)2* + CH2CHCH2*", "values": "as above"}, {"step": "Ir(CH2CHCH2)3* → Ir(CH2CHCH2)2(CH2CCH2)* + H*", "rev-vdW-DF2": [-2.81, 0.48, 9.4, 10.1, 10.7], "r²SCAN+rVV10": [-3.15, 0.42, 10.0, 10.6, 11.1], "optB88-vdW": [-2.63, 0.5, 9.1, 9.9, 10.5], "RPBE": [-1.61, 0.49, 9.2, 10.0, 10.5], "bonds_at_the_saddle": "C–H 1.83 Å", "log10_prefactor": 14.3}, {"step": "Ir(CH2CHCH2)3* → Ir(CH2CHCH2)2(CH2CHCH)* + H*", "rev-vdW-DF2": [-2.65, 0.33, 9.6, 10.1, 10.5], "r²SCAN+rVV10": [-3.02, 0.24, 10.6, 10.9, 11.2], "optB88-vdW": [-2.44, 0.4, 8.8, 9.5, 10.0], "RPBE": [-1.4, 0.85, 4.1, 5.6, 6.6], "bonds_at_the_saddle": "C–H 1.40 Å", "log10_prefactor": 13.0}, {"step": "Ir(CH2CHCH2)3* → Ir(CH2CHCH2)3(g)", "rev-vdW-DF2": [1.47, 1.47, 2.5, 5.2, 7.1], "r²SCAN+rVV10": [1.8, 1.8, -1.0, 2.3, 4.6], "optB88-vdW": [1.54, 1.54, 1.8, 4.6, 6.6], "RPBE": [-0.05, 0.0, 13.0, 13.1, 13.1], "log10_prefactor": 18.1}], "O2*": [{"step": "O2* → 2 O*", "values": "as above"}, {"step": "O2* → O2(g)", "rev-vdW-DF2": [1.59, 1.59, 0.3, 3.2, 5.1], "r²SCAN+rVV10": [1.55, 1.55, 0.8, 3.6, 5.5], "optB88-vdW": [1.61, 1.61, 0.2, 3.0, 5.0], "RPBE": [0.87, 0.87, 8.0, 9.5, 10.5], "log10_prefactor": 17.2}], "H2*": [{"step": "H2* → H2(g)", "values": "as above"}, {"step": "H2* → 2 H*", "values": "as above"}], "CH2CHCH2*": [{"step": "CH2CHCH2* → CH2CCH2* + H*", "rev-vdW-DF2": [-0.05, 0.4, 9.6, 10.1, 10.5], "r²SCAN+rVV10": [-0.11, 0.35, 10.1, 10.6, 10.9], "optB88-vdW": [0.02, 0.51, 8.5, 9.2, 9.7], "RPBE": [0.02, 0.49, 8.7, 9.4, 9.8], "bonds_at_the_saddle": "C–H 1.49 Å", "log10_prefactor": 13.6}, {"step": "CH2CHCH2* → CH2CHCH* + H*", "values": "as above"}, {"step": "CH2CHCH2* + O* → CH2CHCH* + OH*", "rev-vdW-DF2": [0.15, 1.38, -0.7, 1.7, 3.3], "r²SCAN+rVV10": [0.11, 1.49, -1.8, 0.7, 2.5], "optB88-vdW": [0.23, 1.42, -1.1, 1.3, 3.0], "RPBE": [0.19, 1.42, -1.0, 1.3, 3.0], "bonds_at_the_saddle": "C–H 1.43 Å, H–O 1.19 Å", "log10_prefactor": 13.8}]}, "the_precursor_alone": {"about": "One dose and purge of the precursor on the clean face at 400 °C, in rev-vdW-DF2's simulation.", "gases_given_off_less_taken_up_per_nm2": {"H2(g)": 6.5, "Ir(CH2CHCH2)3(g)": -1.4, "C2H2(g)": 1.1}, "left_on_each_nm2": {"CHCHC*": 2.8, "C*": 0.86, "CH*": 0.49, "C2*": 0.38, "CHC*": 0.086}, "one_of_its_routes": "Ir(CH2CHCH2)3(g) → Ir(s) + 3 CHCHC* + 9/2 H2(g)", "steps": [{"step": "Ir(CH2CHCH2)3(g) → Ir(CH2CHCH2)3*", "values": "as above"}, {"step": "Ir(CH2CHCH2)3* → Ir(CH2CHCH2)2* + CH2CHCH2*", "values": "as above"}, {"step": "Ir(CH2CHCH2)2* → Ir(CH2CHCH2)(CH2CHCH)* + H*", "values": "as above"}, {"step": "Ir(CH2CHCH2)(CH2CHCH)* → Ir(CH2CHCH2)* + CH2CHCH*", "values": "as above"}, {"step": "Ir(CH2CHCH2)* → Ir(CH2CHCH)* + H*", "rev-vdW-DF2": [0.27, 0.88, 4.0, 5.5, 6.5], "r²SCAN+rVV10": [0.2, 0.84, 4.5, 5.8, 6.8], "optB88-vdW": [0.33, 0.98, 3.0, 4.6, 5.7], "RPBE": [0.59, 1.18, 0.8, 2.8, 4.2], "bonds_at_the_saddle": "C–H 1.45 Å", "log10_prefactor": 13.2}, {"step": "Ir(CH2CHCH)* → Ir* + CH2CHCH*", "rev-vdW-DF2": [0.17, 0.84, 3.4, 4.9, 6.0], "r²SCAN+rVV10": [0.16, 0.88, 3.0, 4.6, 5.7], "optB88-vdW": [0.22, 0.88, 3.0, 4.6, 5.7], "RPBE": [0.46, 1.17, 0.0, 2.1, 3.6], "bonds_at_the_saddle": "Ir–C 2.78 Å", "log10_prefactor": 12.3}, {"step": "CH2CHCH2* → CH2CCH2* + H*", "values": "as above"}, {"step": "CH2CCH2* → CH2CCH* + H*", "values": "as above"}, {"step": "CH2CHCH* → CH2CHC* + H*", "times": "2", "values": "as above"}, {"step": "CH2CCH* → CH2C* + CH*", "values": "as above"}, {"step": "CH2CHC* → CHCHC* + H*", "times": "2", "values": "as above"}, {"step": "CH2C* → CHC* + H*", "values": "as above"}, {"step": "CHC* + CH* → CHCHC*", "values": "as above"}, {"step": "2 H* → H2*", "times": "9/2", "values": "as above"}, {"step": "H2* → H2(g)", "times": "9/2", "values": "as above"}, {"step": "Ir* → Ir(s)", "values": "as above"}]}, "by_thermodynamics": {"about": "Each reactant's most favourable overall reaction by itself or with the film, whatever its rate, among the calculated solids and this network's gases, by rev-vdW-DF2's free energy at 300 °C.", "Ir(CH2CHCH2)3": {"reaction": "Ir(CH2CHCH2)3(g) → Ir(s) + 21/4 C(s) + 15/4 CH4(g)", "electronic energy, and free energy at 200, 300 and 400 °C with each gas at 1 bar, in eV": {"rev-vdW-DF2": [-5.59, -7.32, -7.64, -7.96], "r²SCAN+rVV10": [-5.74, -7.47, -7.79, -8.11], "optB88-vdW": [-5.63, -7.36, -7.69, -8.0], "RPBE": [-5.03, -6.76, -7.09, -7.4]}, "agreement": "The functionals agree on the sign at 300 °C, where they differ by up to 0.70 eV, or 9% of its mean size."}, "O2": {"reaction": "Ir(s) + O2(g) → IrO2(s)", "electronic energy, and free energy at 200, 300 and 400 °C with each gas at 1 bar, in eV": {"rev-vdW-DF2": [-2.81, -1.81, -1.61, -1.41], "r²SCAN+rVV10": [-2.98, -1.98, -1.78, -1.58], "optB88-vdW": [-3.06, -2.06, -1.87, -1.67], "RPBE": [-1.8, -0.8, -0.61, -0.41]}, "agreement": "The functionals agree on the sign at 300 °C, where they differ by up to 1.26 eV, or 86% of its mean size."}, "H2": "none"}, "decomposition_in_the_gas": {"method": "Single points in Gaussian bases in our DFT code, on PBE0-D3(BJ) structures, for the single steps that a search with the learned potential OrbMol-v2 found likeliest. Saddles have transition-state theory's rates, and bonds that break without one a ceiling, from rejoining at every collision. The rates are for 10 Pa of the vapour in 100 Pa of N2, and are forward ones alone, so less is lost where the products rejoin. Surfaces, chains and routes of several steps aren't counted, and can be far faster. Against 5 measured rates of silanes' and aluminium alkyls' eliminations at high pressure, the rates were off by a mean factor of 18.1 in ωB97M-V, 19.8 in PBE0-D3(BJ) and 86.0 in r²SCAN-D4. As free-energy barriers, in ωB97M-V, 8 differences between them of over 0.2 eV (0.68 on average) were 29% off, and 100% had the right sign. So ωB97M-V missed our pass mark (tenfold, with differences under 50% off and 85% right in sign). No transition metal's rate was checked, nor the slowing at low pressure. These rates aren't in the simulation.", "Ir(CH2CHCH2)3": {"no_result": "It isn't given here."}, "O2": {"fastest_at_400_°C": "O2 → 2 O", "log10 of a ceiling on the calculated channels' forward rate per second at 200, 300 and 400 °C": {"ωB97M-V": [-48.3, -38.7, -32.0], "PBE0-D3(BJ)": [-49.1, -39.4, -32.5], "r²SCAN-D4": [-51.4, -41.2, -34.1], "ωB97M(2)": [-47.9, -38.4, -31.7], "CCSD(T)": [-45.8, -36.6, -30.2]}}, "H2": {"fastest_at_400_°C": "H2 → 2 H", "log10 of a ceiling on the calculated channels' forward rate per second at 200, 300 and 400 °C": {"ωB97M-V": [-39.8, -31.6, -25.8], "PBE0-D3(BJ)": [-38.0, -30.1, -24.5], "r²SCAN-D4": [-39.4, -31.3, -25.6], "ωB97M(2)": [-39.8, -31.6, -25.8], "CCSD(T)": [-40.2, -31.9, -26.1]}}}}, "simulated_growth": {"about": "Simulated every 25 °C. Growth is the metal's atoms a nm² in the last cycle, and counts from 0.15. It's unlimited, as in chemical vapour deposition, if it's over 30 or if a dose of the precursor by itself still deposits over a quarter as much after 200 to 1,900 s of it, on the shared steps, which lack any traps or routes that this cycle's add. That deposit may then still be changing, by tenfold or more. What one reactant deposits otherwise is named at about that share, and etching is a net loss of the metal. Such rates assume an endless supply of gas. Self-limited growth needn't be saturated, since the cycle may clear the residues that stop a reactant by itself. A window is where growth is self-limited, the metal's share of the deposit is within 9 at.% of the film's, the precursor doesn't go on depositing with its residues, and no foreign solid is named. One is named only if it's favoured at the end of every dose (in unlimited growth, of the precursor's), among the elements and the incomplete set of compounds, nearly all binary, that were calculated. The face also has to hold over one atom a nm² of each of its foreign elements, even if only in whole ligands, so a solid may be favoured within a window too. Of several, the one that gains most for each of its atoms is named, though another may be more stable. Where the cycles swing, and no solid passes that test in all of them, one that passes it in over half of them is named. Wherever growth passed those tests as self-limited, up to five cycles were also run with the precursor's dose 100 times as long, and likewise with that of any co-reactant with Al or Zn. The precursor's part of a deposit is its metal, and that co-reactant's is all the rest. Unless that part was then under 4.5 atoms a nm², or under 7.5 times the usual growth, whole runs followed with the dose 10 and 100 times as long, and one that swings gives its mean. A rise from one length to the next is steep if each usual dose's length adds over 0.15 atoms a nm², and over a quarter of the usual growth. Growth doesn't count as self-limited where that part passes 45 atoms a nm² (80 for the precursor on a metal, with a co-reactant of Si or B, or with one of Al or Zn where the precursor alone deposits under 0.15) with or after a steep rise, even if it then levels off. Where the hundredfold dose gave under 45, but over 13.5 and over 22.5 times the usual growth, a dose 1,000 times as long was run too, which counts only if its own rise is steep. All those runs start from the clean face, which a longer dose can poison sooner, so a rise can be missed. The amounts are given up to 400 °C, and not for the further runs. All four functionals put every checked deposition from a halide, a carbonyl or RuO4 too far uphill, by about half of its enthalpy's mean size, so a lack of growth, or etching, may be false even where they agree.", "doubt": "As the precursor lands, a ligand already lets go of much of its hold on the metal, so its binding includes that, and its first barriers aren't those of the whole molecule. Whether a search finds such a form is partly chance, and can make similar precursors' binding differ by over 2 eV. The precursor's carbon has no sink in the model's main runs, so any that stays shuts the face, and limits the growth by assumption. A lack of deposition by the precursor alone, or a window's upper end, is therefore no sign that it's stable. In the other limit, if its carbon can also become graphite with no barrier, which may be too easy, the precursor alone first goes on depositing at 200 °C in rev-vdW-DF2. Only bare C atoms and chains become graphite, so any other fragments can jam the face, and delay that by over 100 K. IrO2 or IrO3 leaves as fast as its vapour pressure in the model allows at 325 to 650 °C in rev-vdW-DF2; 500 to 650 °C in r²SCAN+rVV10; 325 to 650 °C in optB88-vdW. That rate is an upper bound, and the pressure can be several powers of ten off, so any etching, onset or end of growth there is unsure. At 50 °C in rev-vdW-DF2 the cycles don't settle, but swing, and their mean is given. Such swings need the model's uniform layer, and may not be real. Up to 400 °C the film is etched as IrO3 in only some functionals (375 to 400 °C in rev-vdW-DF2; 400 °C in optB88-vdW; 50 to 400 °C in RPBE), so that may be their error. At 50 °C that gas's vapour pressure is about 1e-21 Pa in rev-vdW-DF2, 1e-30 Pa in r²SCAN+rVV10, 1e-22 Pa in optB88-vdW and 1e2 Pa in RPBE.", "rev-vdW-DF2": {"°C": [100, 150, 200, 250, 300, 350, 400], "Ir in a cycle": [0.87, 1.3, 1.3, 1.3, 1.3, 0.79, -5.5], "Ir from the precursor alone, with no sink for its carbon": [0, 0, 0.0084, 0.017, 0.035, 0.084, 0.23], "Ir from the precursor alone, if its residues can form solids, and its carbon graphite, with no barrier": [0, 0, 2.0, 4.4, 37, 570, 6700], "atoms a nm² in a cycle with longer doses of Ir(CH2CHCH2)3": {"350 °C": {"times as long": [1, 10, 100], "Ir": [0.79, 1.4, 8.1]}}, "still_changing_in_the_last_cycle": "75 to 100 °C", "where_the_layer_swings_from_cycle_to_cycle_so_that_the_last_ones'_mean_is_given": "50 °C", "C left in broken ligands by its first dose": [9.0, 12, 12, 12, 12, 11, 10]}, "r²SCAN+rVV10": {"outcomes": {"50 °C": "no growth of Ir", "75 to 300 °C": "self-limited growth", "325 to 600 °C": "unlimited growth, with solid C favoured", "625 to 650 °C": "etching"}, "°C": [100, 150, 200, 250, 300, 350, 400], "Ir in a cycle": [0.91, 1.4, 1.4, 1.5, 1.8, 2.0, 2.3], "Ir from the precursor alone, with no sink for its carbon": [0.028, 0, 0, 0.026, 0.2, 0.69, 1.1], "Ir from the precursor alone, if its residues can form solids, and its carbon graphite, with no barrier": [0.028, 0, 0, 1.7, 4.9, 49, 570], "atoms a nm² in a cycle with longer doses of Ir(CH2CHCH2)3": {"300 °C": {"times as long": [1, 10, 100], "Ir": [1.8, 3.5, 20]}}, "still_changing_in_the_last_cycle": "100 to 125 °C", "where_the_layer_swings_from_cycle_to_cycle_so_that_the_last_ones'_mean_is_given": "75 °C", "C left in broken ligands by its first dose": [8.7, 12, 13, 12, 12, 12, 12], "at_50_°C_where_the_cycles_give_no_growth": {"left_on_each_nm2": {"H*": 13, "CH3C*": 5.7, "O*": 3.3, "CCHCO*": 1.4}, "most_limiting_step": "CCHCO* → CHC* + CO*, in the dose and purge of O2. Its barrier on the bare face is 0.68 eV. Made ten times faster both ways, it raises the growth a few cycles later from 0.00016 to 0.00056, the most of 28 tried that pile up no residue. Over the last 20 of 200 more cycles the mean growth is 0.00083 with that haste, and 0.00015 without."}}, "optB88-vdW": {"outcomes": {"50 °C": "self-limited growth, with solid C favoured", "75 °C": "no growth of Ir", "100 °C": "no growth of Ir, with solid C favoured", "125 °C": "no growth of Ir", "150 to 350 °C": "self-limited growth", "375 °C": "unlimited growth, with solid C favoured", "400 to 650 °C": "etching"}, "°C": [100, 150, 200, 250, 300, 350, 400], "Ir in a cycle": [0, 0.81, 1.3, 1.3, 1.3, 1.2, -0.43], "Ir from the precursor alone, with no sink for its carbon": [0, 0, 0, 0.0094, 0.035, 0.14, 0.59], "Ir from the precursor alone, if its residues can form solids, and its carbon graphite, with no barrier": [0, 0.0062, 0.85, 4.1, 30, 450, 5000], "atoms a nm² in a cycle with longer doses of Ir(CH2CHCH2)3": {"350 °C": {"times as long": [1, 10, 100], "Ir": [1.2, 2.3, 12]}}, "still_changing_in_the_last_cycle": "50 to 100 °C", "earlier_cycles_that_did_grow_where_the_last_doesn't,_if_ten_or_more": {"75 °C": 59, "100 °C": 34, "125 °C": 22}, "C left in broken ligands by its first dose": [8.8, 12, 12, 12, 12, 11, 9.3]}, "RPBE": {"outcomes": {"50 to 650 °C": "etching"}, "°C": [100, 150, 200, 250, 300, 350, 400], "Ir in a cycle": [-40, -280, -1300, -4600, -12000, -26000, -49000], "Ir from the precursor alone, with no sink for its carbon": [0, 0, 0, 0, 0, 0, 0], "Ir from the precursor alone, if its residues can form solids, and its carbon graphite, with no barrier": [0, 0, 0, 0, 0, 0, 0], "C left in broken ligands by its first dose": [0, 0, 0, 0, 0, 0.0058, 0.012]}, "rev-vdW-DF2, if every adsorbate crowds every other": {"50 to 75 °C": "no growth of Ir, with solid C favoured", "100 °C": "no growth of Ir, with solid IrO2 favoured", "125 to 150 °C": "self-limited growth, with solid C favoured", "175 to 200 °C": "self-limited growth", "225 to 250 °C": "self-limited growth, with solid C favoured", "275 to 350 °C": "self-limited growth", "375 to 650 °C": "etching"}}, "one_simulated_cycle": {"about": "Cycle 3 of rev-vdW-DF2's simulation at 225 °C, on each nm². Only the largest amounts are given.", "doses": [{"dose": "Ir(CH2CHCH2)3", "gases_given_off_less_taken_up": {"H2(g)": 5.4, "Ir(CH2CHCH2)3(g)": -1.3, "CH2CCH2(g)": 0.12, "C2H2(g)": 0.01}, "left_after_its_purge": {"CHCHC*": 3.1, "CH*": 1.7, "CH3C*": 0.21}}, {"dose": "O2", "gases_given_off_less_taken_up": {"O2(g)": -19, "CO2(g)": 12, "H2O(g)": 4.0, "H2(g)": 0.35}, "left_after_its_purge": {"O*": 11}}, {"dose": "H2", "gases_given_off_less_taken_up": {"H2(g)": -11, "H2O(g)": 11}, "left_after_its_purge": {}}]}, "simulated_window_up_to_400_°C": {"rev-vdW-DF2": "100 to 350 °C", "r²SCAN+rVV10": "75 to 300 °C", "optB88-vdW": "150 to 350 °C", "RPBE": "none", "agreement": "The functionals disagree on whether there is one.", "rev-vdW-DF2, if every adsorbate crowds every other": "175 to 200 and 275 to 350 °C", "rev-vdW-DF2, if the steps whose tops weren't found have no barrier": "100 to 350 °C", "what the precursor's own deposition leaves of each window if its carbon can also become graphite with no barrier": {"rev-vdW-DF2": "100 to 175 °C", "r²SCAN+rVV10": "75 to 225 °C", "optB88-vdW": "150 to 175 °C"}, "caveat": "Within rev-vdW-DF2's window, a long dose of the precursor by itself favours solid C. It might go on decomposing on that solid, which the model can't show, so a real window may end far lower.", "solids_within_a_cycle": "At 225 °C rev-vdW-DF2 favours solid C after Ir(CH2CHCH2)3, by 1.07 eV an atom; and IrO2 after O2, by 0.47 eV an atom. The model keeps such atoms on top, for another dose to remove, so a real film may be less pure, or that solid.", "self-limited growth, without the window's other conditions": {"rev-vdW-DF2": "50 to 350 °C", "r²SCAN+rVV10": "75 to 300 °C", "optB88-vdW": "50 and 150 to 350 °C", "RPBE": "none"}}}